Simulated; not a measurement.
{"formula": "Cs2BaCeSe4", "space_group": "P2/m", "property": "band gap", "method": {"name": "HSE06, without phonons or spin–orbit coupling, but for the values that name the coupling", "program": "dft", "known_error": "In our three tests on gaps that end in an empty f level, HSE06 without spin–orbit coupling lay 0 to 1.1 eV above the measured optical gap."}, "notes": ["The change that spin–orbit coupling makes to the gap is from HSE06 made self-consistent with it.", "Coordinates of k are in the reciprocal axes of the conventional cell.", "The remaining notes are on the crystal's structure and ground state.", "r²SCAN leaves the 4f electron of trivalent Ce at the Fermi level, which can make an insulator a metal. A partly filled 4f shell has several states in r²SCAN, and a calculation can end in one that is up to 0.1 eV per atom above the lowest."], "caution": "The crystal's structure or ground state is in some doubt; see the notes after the results.", "values": {"band_gap_eV": 1.57, "gap_type": "indirect", "valence_top_at": "zone-boundary point k = (0.5, 0, −0.5)", "conduction_bottom_at": "zone-boundary point k = (0.5, 0.5, 0)", "least_direct_gap_eV": 1.72, "least_direct_gap_at": "zone-boundary point k = (0, 0.5, 0)", "band_gap_with_spin_orbit_eV": 1.46, "conduction_bottom_with_spin_orbit_at": "zone-boundary point k = (0, 0.5, 0.5)", "least_direct_gap_with_spin_orbit_eV": 1.63}, "structure": {"cell": {"a": 7.921, "b": 4.488, "c": 8.658, "beta": 107.26}, "sites": [["Cs", "1a", 0, 0, 0], ["Cs", "1e", 0.5, 0.5, 0], ["Ba", "1f", 0, 0.5, 0.5], ["Ce", "1g", 0.5, 0, 0.5], ["Se", "2m", 0.2704, 0, 0.6955], ["Se", "2n", 0.2976, 0.5, 0.3118]], "relaxed_in": "r²SCAN+rVV10", "starting_structure": "a calculated one from the Alexandria database"}, "ground_state": {"method": "r²SCAN+rVV10", "program": "dft", "energy_above_hull_meV_per_atom": 30, "band_gap_eV": 0.81, "magnetic_order": "none"}, "notes_on_the_results": {"notes": ["The remaining notes are on the crystal's structure and ground state.", "Its Ce comes out tetravalent, with no moment, which is doubtful in a compound without N, O, F or Cl: in our tests Ce was trivalent in all 30 such compounds that had a gap and a measured structure, though most of their formulas ask for that. So the real crystal, if it exists, may have moments on Ce, and then a narrower gap or none, whatever the method's usual error."]}, "run_times": {"this_property": ["HSE06 single point with band energies, 2 runs (8 atoms, bands at 6 k-points): 54 s (12 k-points) and 3.4 min (50 k-points) on 16 vCPUs (Intel Xeon).", "r²SCAN+SOC single point with band energies (8 atoms, 48 k-points, with a search for the band edges over many further k-points): 10 s on 16 vCPUs (Intel Xeon).", "HSE06+SOC single point with band energies (8 atoms, 12 k-points, bands at 2 k-points): 3.0 min on 16 vCPUs (Intel Xeon).", "r²SCAN single point, 2 runs (8 atoms): 9 s (32 k-points) and 24 s (140 k-points) on 4 vCPUs (Intel Xeon).", "r²SCAN single point with band energies (8 atoms, 80 k-points, bands at 139 k-points): 11 s on 16 vCPUs (Intel Xeon).", "r²SCAN single point with band energies (8 atoms, 80 k-points, bands at 25 k-points): 20 s on 4 vCPUs (Intel Xeon).", "Together these used 2.1 vCPU-hours."]}}